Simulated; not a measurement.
{"material": "amorphous Ge₁₂As₇S₈₁", "family": "selector and phase-change alloys", "design": {"base": "S", "second": "Ge", "second_percent": 12, "third": "As", "third_percent": 7, "fourth": null, "fourth_percent": 0}, "nominal_atomic_percent": {"As": 7.0, "Ge": 12.0, "S": 81.0}, "method": "A learned potential (a NEP) cooled 6 melts of about 100 atoms (starting temperature 1200 K) at 0.7 K/ps, under 0.3 GPa, and another, PET-MAD, annealed them. r²SCAN+rVV10 then relaxed each glass's atoms and volume at 0 K. The melts were cooled under a load, which was chosen to bring six trial glasses near their measured densities. So fast a quench leaves more disorder than a real glass has, and the composition may really crystallise or unmix. VASP then calculated the cells in r²SCAN+rVV10 at one k-point, without spin. A learned potential proposes how the ions follow a strain or a field, and directions in which it slides are pinned. That can leave one cell's modulus a fifth too high. The moduli are Voigt's averages, an upper bound. Neighbours are counted within 0.4 Å of the sum of their covalent radii but not across four-membered rings, and their means are over the atoms. The mean bond length averages each kind of bond's median. The formation energy is from the elements' crystals and molecules, with no correction. The electrons' responses are plain r²SCAN's. The spectrum is of independent electrons on a finer mesh, with the empty bands raised by HSE06's shift. Tauc's line is fitted where α is 100,000 to 400,000 per cm. The index is at 1550 nm, from that spectrum alone. The index leaves out the defects' absorption, below the Tauc gap or under 0.25 eV in r²SCAN. A nearly gapless cell's index can be a fifth from the others'.", "check_against_measurements": {"summary": "Against measurements on chalcogenide films and glasses, this method's mean error, and its root-mean-square error in a change, were: density 3% low and 4% (32 cases, and 1 with no value); Young's modulus 14% low and 20% (32 cases); index 7% high and 11% (18 cases); dielectric constant κ 4% high and 24% (8 cases, and 2 with no value); Tauc gap 22% low and 29% (27 cases). Over amorphous materials of all sorts, they were 1% high and 2% for 50 bond lengths, and 1% high and 13% for 53 coordination numbers. Between like materials the Tauc gap did no better than predicting no change. There were too few cases to judge dielectric constant κ. No formation energy or thermal conductivity was compared.", "properties": {"density": {"bar": "met", "least_change_taken_as_resolved": "10%"}, "Young's modulus": {"bar": "missed, with an error in a change of 20%, against a bar of 13% and 44% for predicting no change", "least_change_taken_as_resolved": "22%"}, "refractive index": {"bar": "missed, with an error in a change of 11%, against a bar of 3.5% and 22% for predicting no change", "least_change_taken_as_resolved": "13%"}, "mean bond length": {"bar": "missed, with an error in a change of 2.7% among films, against a bar of 2% and 22% for predicting no change", "least_change_taken_as_resolved": "4%"}, "mean coordination number": {"bar": "missed, with an error in a change of 13% (15% among films), against a bar of 10% and 69% for predicting no change", "least_change_taken_as_resolved": "17%"}}, "failed": {"Tauc gap, between like materials": "an error in a change of 29%, against a bar of 9% and 24% for predicting no change"}}, "remarks": ["Tauc's line is fitted to the cells' mean r²SCAN spectrum of independent electrons, raised by that much, where α is 100,000 to 400,000 cm⁻¹."], "density_g_per_cm3": {"mean": 2.436, "standard_error": 0.015, "cells": 6}, "youngs_modulus_gpa": {"mean": 10.413, "standard_error": 0.52, "cells": 5}, "refractive_index": {"mean": 2.126, "standard_error": 0.005, "cells": 4}, "static_dielectric_constant": {"mean": 5.551, "standard_error": 0.06, "cells": 3}, "tauc_gap_ev": {"mean": 2.532, "standard_error": 0.029, "cells": 4}, "mean_coordination": {"mean": 2.311, "standard_error": 0.001, "cells": 6}, "mean_bond_length_angstrom": {"mean": 2.174, "standard_error": 0.002, "cells": 6}, "formation_energy_ev_per_atom": {"mean": -0.071, "standard_error": 0.006, "cells": 6}, "neighbours": {"As": {"S": {"number": 3.024, "median_distance_angstrom": 2.285}}, "Ge": {"S": {"number": 3.986, "median_distance_angstrom": 2.243}}, "S": {"As": {"number": 0.262, "median_distance_angstrom": 2.285}, "Ge": {"number": 0.592, "median_distance_angstrom": 2.243}, "S": {"number": 1.146, "median_distance_angstrom": 2.053}}}, "spectrum": {"note": "Near and below the gap it includes the defect states that so fast a quench leaves.", "photon_energy_ev": [1.5, 2.0, 2.5, 3.0, 3.5, 4.0, 4.5, 5.0, 5.5], "epsilon_2": [0.133, 0.065, 0.135, 0.686, 2.04, 3.515, 4.635, 5.052, 4.966]}, "notes_on_the_results": {"remarks": ["Cell 3 gave no elastic constants. They came out unstable, which this method's noise can cause.", "Cell 4 gave no response to a field. Its gap in r²SCAN is under 0.25 eV, which is too narrow for a finite field.", "HSE06's highest filled and lowest empty levels at Γ, which may be a defect's, lie 2.42, 2.83, 2.79, 0.10 eV apart in the cells. It puts the six levels on each side of the gap 0.73 eV further apart, on average, than r²SCAN does.", "The cells' own indices are 2.115, 2.135, 2.119, 2.135, and those cells' mean density is 2.449 g/cm³."]}, "run_times": ["melt and quench on a learned NEP in LAMMPS, and an anneal on PET-MAD-S 1.6, 6 runs (97 to 103 atoms): 771 to 1,485 s each on 4 vCPUs (AMD EPYC, Intel Xeon).", "r²SCAN+rVV10 relaxation in VASP, 6 runs (97 to 103 atoms): 323 to 2,595 s each on 16 vCPUs (AMD EPYC, Intel Xeon).", "r²SCAN response to a field in VASP, 3 runs (97 to 102 atoms): 921 to 1,943 s each on 16 vCPUs (AMD EPYC, Intel Xeon).", "r²SCAN+rVV10 force constants in VASP, 3 runs (97 to 102 atoms): 438 to 624 s each on 16 vCPUs (AMD EPYC, Intel Xeon).", "r²SCAN+rVV10 elastic constants in VASP, 5 runs (97 to 103 atoms): 850 to 3,589 s each on 16 vCPUs (AMD EPYC, Intel Xeon).", "HSE06 levels in VASP, 4 runs (97 to 103 atoms): 126 to 1,207 s each on 16 vCPUs (AMD EPYC, Intel Xeon).", "r²SCAN optical spectrum in VASP, 4 runs (97 to 103 atoms): 385 to 1,070 s each on 16 vCPUs (AMD EPYC, Intel Xeon).", "r²SCAN+rVV10 elastic constants in VASP, with no result: 1,065 s on 16 vCPUs (AMD EPYC).", "r²SCAN response to a field in VASP, with no result: 359 s on 16 vCPUs (AMD EPYC)."]}